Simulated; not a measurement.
{"formula": "Ti3TaAl2N2", "space_group": "P3m1", "property": "relaxed structure and formation energy", "method": {"name": "r²SCAN", "program": "dft", "known_error": "On compounds other than oxides and halides in our tests, it missed measured formation enthalpies by 0.06 eV per atom and volumes by 1.6% on average. Its competing phases and elements may have used any of our builds. Put on one zero, their energies agreed within 0.13 meV per atom in nine of ten, but about one magnetic run in fifty ended in another state."}, "notes": ["A learned potential took the relaxation's first steps, and DFT finished it. No distortion of lower symmetry was looked for, except any that an order of spins or orbitals brings, so the crystal may be unstable against one.", "The values with spin–orbit coupling rest on a further run, with no atom moved. All the others leave it out.", "The hull is built from a list of measured and predicted phases of these elements, in the same method. Most of those were relaxed by a learned potential and then loosely by DFT, which in a few left the potential's cell as it was.", "In our tests the cohesive energies of 22 transition metals missed by 0.4 eV per atom on average, and a compound carries its elements' errors in proportion.", "The states at the Fermi level are averaged over about 0.1 eV.", "A label such as Ti1 counts that element's sites, in the structure's order.", "The formation energy is relative to ω-Ti (lower in r²SCAN than its usual form), bcc Ta, fcc Al and N₂ molecules.", "Our list of phases has no other structure of this formula, so none was compared."], "values": {"formation_energy_eV_per_atom": -1.167, "energy_above_hull_meV_per_atom": 57, "cohesive_energy_eV_per_atom": 6.01, "band_gap_eV": 0.0, "states_at_fermi_level_per_eV_per_atom": 0.4, "unenhanced_sommerfeld_coefficient_mJ_per_K2_per_mol_of_atoms": 0.95, "density_g_per_cm3": 6.37, "volume_Å3_per_atom": 13.24, "magnetic_order": "none", "formation_energy_with_spin_orbit_eV_per_atom": -1.168, "band_gap_with_spin_orbit_eV": 0.0, "states_at_fermi_level_with_spin_orbit_per_eV_per_atom": 0.39, "dimensions_of_bonding": 3, "is_polar": true, "nearest_neighbours_Å": {"Ti–N": 2.07, "Ta–N": 2.17, "Ti–Al": 2.81}, "neighbours": {"Ti1": "3 N at 2.07 Å, 3 Al at 2.81 Å, 6 Ti at 2.98 Å and 3 Ta at 3.02 Å", "Ti2 and Ti3": "3 N at 2.08 Å, 3 Al at 2.82 Å and 9 Ti at 2.90 to 2.98 Å", "Ta": "3 N at 2.17 Å, 3 Al at 2.84 Å, 6 Ta at 2.98 Å and 3 Ti at 3.02 Å", "Al1": "3 Ti at 2.82 Å, 3 Ta at 2.84 Å and 6 Al at 2.98 Å [anticuboctahedron]", "Al2": "6 Ti (3 at 2.81 and 3 at 2.82 Å) and 6 Al at 2.98 Å [anticuboctahedron]", "N1": "6 Ti at 2.08 Å [NTi₆ octahedron]", "N2": "3 Ti at 2.07 Å and 3 Ta at 2.17 Å [NTi₃Ta₃ octahedron]"}, "lowest_mixture_of_other_formulas": [{"formula": "AlTi4N3", "space_group": "P6_3/mmc", "share_of_atoms": 0.5, "formation_energy_eV_per_atom": -1.639, "structure_is_from": "the Materials Project"}, {"formula": "Ti2AlN", "space_group": "P6_3/mmc", "share_of_atoms": 0.25, "formation_energy_eV_per_atom": -1.288, "structure_is_from": "the Materials Project"}, {"formula": "Ta2Al", "space_group": "P4_2/mnm", "share_of_atoms": 0.15, "formation_energy_eV_per_atom": -0.302, "structure_is_from": "the Materials Project"}, {"formula": "TaAl3", "space_group": "I4/mmm", "share_of_atoms": 0.1, "formation_energy_eV_per_atom": -0.369, "structure_is_from": "the Materials Project"}], "energy_above_that_mixture_meV_per_atom": 57}, "structure": {"cell": {"a": 2.979, "c": 13.778}, "sites": [["Ti", "1a", 0, 0, 0], ["Ti", "1a", 0, 0, 0.324], ["Ti", "1b", "1/3", "2/3", 0.4939], ["Ta", "1b", "1/3", "2/3", 0.8199], ["Al", "1a", 0, 0, 0.6558], ["Al", "1b", "1/3", "2/3", 0.1614], ["N", "1c", "2/3", "1/3", 0.4085], ["N", "1c", "2/3", "1/3", 0.9164]], "relaxed_in": "r²SCAN", "before_relaxation": {"source": "a calculated one from the Open Quantum Materials Database", "space_group": "P3m1", "cell": {"a": 2.998, "c": 13.756}, "sites": [["Ti", "1a", 0, 0, 0], ["Ti", "1a", 0, 0, 0.3235], ["Ti", "1b", "1/3", "2/3", 0.4932], ["Ta", "1b", "1/3", "2/3", 0.8194], ["Al", "1a", 0, 0, 0.6544], ["Al", "1b", "1/3", "2/3", 0.161], ["N", "1c", "2/3", "1/3", 0.4081], ["N", "1c", "2/3", "1/3", 0.9155]]}}, "notes_on_the_results": {"notes": ["Through its 3 N, Ti1 shares edges with 3 Ta, and corners with 6 Ti (Ti–N–Ti 92°) and 3 Ta. Through their 3 N, Ti2 and Ti3 each share edges with 3 Ti, and corners with 9 Ti (Ti–N–Ti 91 to 180°). Through its 3 N, Ta shares edges with 3 Ti, and corners with 3 Ti and 6 Ta (Ta–N–Ta 86°). That count leaves out Al.", "No lower state came from starting with parallel spins. The first, coarse run had moments, which died in the relaxation."]}, "run_times": {"relaxation_and_ground_state": ["The learned potential PET-MAD, first guess at the structure, which DFT may not use (8 atoms): 16 s on 4 vCPUs (AMD EPYC).", "r²SCAN single point, 5 runs (8 atoms): from 8 s (288 k-points, light settings) to 22 s (972 k-points) on 4 vCPUs (Intel Xeon), summing to 77 s.", "r²SCAN relaxation, 2 runs (8 atoms, 441 k-points, spin-polarised, 5 steps): 9 to 18 s each on 16 vCPUs.", "r²SCAN single point with band energies (8 atoms, 441 k-points, bands at 259 k-points): 6 s on 16 vCPUs (AMD EPYC).", "r²SCAN single point with density of states (8 atoms, 225 k-points, 1,800-point k-mesh for the density of states): 25 s on 4 vCPUs (Intel Xeon).", "r²SCAN+SOC single point with density of states (8 atoms, 225 k-points, 1,800-point k-mesh for the density of states): 27 s on 16 vCPUs (Intel Xeon).", "Together these used 24 vCPU-minutes."]}}